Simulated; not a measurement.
{"formula": "Ni3Rh8", "space_group": "C2/m", "property": "orbital make-up of the electronic states", "method": {"name": "r²SCAN, with Löwdin's projections of the states", "program": "our DFT code", "known_error": "In our tests on 61 crystals, our DFT code and VASP agreed within 0.05 eV on a centre and 1 point on a share nine times in ten, but another choice of orbitals often changes a share by 10 to 60% of itself, and typically moves a centre by 0.1 eV, or by 0.3 for an early metal's d and 0.7 for a metal's p."}, "notes": ["Our DFT code projects the states on free atoms' orbitals, made orthogonal by Löwdin's method, and our own script averages over energy, so counts and shares are approximate.", "A shell's centre is the mean energy of the middle 80% of its filled states, over all its element's atoms, and its marks are the means around their 10% and 90% points. Its count includes its share of the bonds, so a formally empty shell has one too.", "Energies are from the Fermi level, and states are counted down to −12 eV. A shell may have gaps between its marks, so its centre is a mean and needn't be a level. Weight in a distant band can pull a mark far out, and the centre too.", "Densities of states are of both spins, and are converged to about 5%, except beside narrow peaks and in dips. Those at the Fermi level are averaged over about 0.1 eV, so beside a steep edge they take in its tail.", "The rest of the states lies in shells that aren't named, such as most elements' outer s, or in no orbital, as between the atoms. Most metals' empty p shells aren't projected on, so their neighbours' counts and shares take in part of that weight.", "The remaining notes are on the crystal's structure and ground state.", "r²SCAN can give a metal moments that are too large, or that the real one lacks, and can choose the wrong order."], "caution": "The crystal's structure or ground state is in some doubt; see the notes after the results.", "values": {"filled_shells": {"Ni 3d": {"electrons_per_atom": 8.7, "centre_eV": -2.21, "lower_mark_eV": -4.3, "upper_mark_eV": -0.7}, "Rh 4d": {"electrons_per_atom": 8.2, "centre_eV": -3.09, "lower_mark_eV": -5.5, "upper_mark_eV": -0.7}}, "states_at_the_fermi_level_per_eV_per_atom": 1.23, "mean_states_per_eV_per_atom_in_ranges_from_the_fermi_level": {"−1.5 to 0 eV": 1.49, "−0.3 to 0 eV": 1.27, "0 to 0.3 eV": 1.26, "0 to 1.5 eV": 0.94}, "shares_at_the_fermi_level_percent": {"Rh 4d": 72, "Ni 3d": 23, "the rest": 5}, "states_at_the_fermi_level_per_eV_per_atom_of_its_element": {"Ni 3d": 1.05, "Rh 4d": 1.22}}, "structure": {"cell": {"a": 8.353, "b": 3.743, "c": 9.529, "beta": 105.45}, "sites": [["Ni", "2a", 0, 0, 0], ["Ni", "4i", 0.4531, 0, 0.1773], ["Rh", "4i", 0.0926, 0, 0.6417], ["Rh", "4i", 0.1784, 0, 0.2675], ["Rh", "4i", 0.2755, 0, 0.913], ["Rh", "4i", 0.3653, 0, 0.547]], "relaxed_in": "r²SCAN", "starting_structure": "a calculated one from the Alexandria database"}, "ground_state": {"method": "r²SCAN", "program": "our DFT code", "energy_above_hull_meV_per_atom": 40, "magnetic_order": "antiferromagnetic"}, "repeats": [{"of": "the analysis of the shells", "report": ["VASP has no result, since this run didn't finish. Against our DFT code on the same structure, VASP finds moments that differ by up to 0.96 μB."]}, {"of": "the analysis of the Fermi level", "report": ["VASP has no result, since this run didn't finish. Against our DFT code on the same structure, VASP finds moments that differ by up to 0.96 μB."]}], "notes_on_the_results": {"notes": ["Within 1.5 eV of the Fermi level the density of states, per eV and atom and averaged over about 0.1 eV, is highest (1.75) at the lower end of that range. Within 1.5 eV of the Fermi level it is lowest (0.27) at the upper end of that range.", "The remaining notes are on the crystal's structure and ground state.", "The ground state leaves out spin–orbit coupling, which is strong on Rh, and can change or remove the moments, and with them the order and any gap."]}, "run_times": {"this_property": ["Our DFT code, r²SCAN single point with density of states (22 atoms, 10×10×10 k-mesh, 19×19×19 k-mesh for the density of states, spin-polarised): 39 min on 16 vCPUs (Intel Xeon)."]}}